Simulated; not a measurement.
{"formula": "(C4H6O6)(C4H4N2)", "space_group": "P1", "property": "Bader charges", "method": {"name": "r²SCAN+rVV10, with Bader's analysis of the density", "program": "our DFT code", "known_error": "In our tests on over 100 crystals, our DFT code's and VASP's mean charges of an element differed by 0.01 e in the median, and by about 0.3 e at most, in perchlorates, where our DFT code's match a calculation with all the electrons."}, "notes": ["Sites are numbered by element in the order of the structure's list, and are given only where an element's atoms differ by 0.05 e or more.", "A Bader charge is not an oxidation state: in a salt it's usually smaller, and in an alloy it also counts how the atoms share the space.", "Our own script averages the atoms' charges, and gives any maximum of the density on a bond between two like atoms of a non-metal or metalloid to those atoms.", "The remaining notes are on the crystal's structure and ground state.", "In a crystal of molecules, the gap in r²SCAN+rVV10 was typically 35 to 45% narrower than by G₀W₀ in our tests."], "values": {"mean_charges_e": {"C": 0.84, "H": 0.33, "O": -1.23, "N": -1.31}, "charges_of_unlike_sites_e": {"C1": 0.57, "C2": 0.53, "C3": 0.57, "C4": 1.68, "C5": 1.69, "C6": 0.55, "C7": 0.57, "C8": 0.55, "H1": 0.14, "H2": 0.62, "H3": 0.16, "H4": 0.09, "H5": 0.63, "H6": 0.63, "H7": 0.07, "H8": 0.65, "H9": 0.11, "H10": 0.14, "O1": -1.18, "O2": -1.24, "O3": -1.24, "O4": -1.23, "O5": -1.26, "O6": -1.2}, "mean_basin_volumes_Å3": {"C": 7.5, "H": 4.1, "O": 16.3, "N": 14.3}}, "structure": {"cell": {"a": 4.815, "b": 5.304, "c": 9.377, "alpha": 93.84, "beta": 104.36, "gamma": 96.78}, "sites": [["C", "1a", 0, 0, 0], ["C", "1a", 0.0658, 0.7427, 0.1892], ["C", "1a", 0.3297, 0.3497, 0.5664], ["C", "1a", 0.4354, 0.6485, 0.7988], ["C", "1a", 0.4906, 0.2261, 0.4665], ["C", "1a", 0.5702, 0.494, 0.6984], ["C", "1a", 0.8269, 0.1337, 0.0669], ["C", "1a", 0.8956, 0.8785, 0.2562], ["H", "1a", 0.0446, 0.0458, 0.8962], ["H", "1a", 0.0159, 0.5557, 0.5476], ["H", "1a", 0.1641, 0.5864, 0.2403], ["H", "1a", 0.2081, 0.1956, 0.608], ["H", "1a", 0.2557, 0.6309, 0.9607], ["H", "1a", 0.5841, 0.2155, 0.2794], ["H", "1a", 0.6829, 0.3508, 0.7586], ["H", "1a", 0.6885, 0.8076, 0.6148], ["H", "1a", 0.722, 0.287, 0.0159], ["H", "1a", 0.8534, 0.8335, 0.3604], ["O", "1a", 0.1511, 0.5135, 0.4898], ["O", "1a", 0.3399, 0.5129, 0.8945], ["O", "1a", 0.4203, 0.874, 0.7894], ["O", "1a", 0.4546, 0.3054, 0.3347], ["O", "1a", 0.6512, 0.0698, 0.511], ["O", "1a", 0.773, 0.6557, 0.6492], ["N", "1a", 0.1139, 0.8029, 0.0603], ["N", "1a", 0.7748, 0.0717, 0.1939]], "relaxed_in": "r²SCAN+rVV10", "starting_structure": "a measured one from the Crystallography Open Database"}, "ground_state": {"method": "r²SCAN+rVV10", "program": "our DFT code", "energy_above_hull_meV_per_atom": 233, "magnetic_order": "none"}, "notes_on_the_results": {"notes": ["The remaining notes are on the crystal's structure and ground state.", "Its volume ends 8% smaller than in the measured structure from which it began. The calculation leaves out thermal and zero-point expansion.", "Another structure of this formula, a measured one (COD 2015322) in space group P2_1/c, made of separate C₄H₅O₃N molecules, lies 16 meV per atom below the crystal."]}, "run_times": {"this_property": ["Our DFT code, r²SCAN+rVV10 single point with Bader charges (26 atoms, 196 k-points): 13 s on 16 vCPUs (AMD EPYC)."]}}